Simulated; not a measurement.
{"formula": "Bi5FeTi3O15", "space_group": "Cm", "property": "band gap", "method": {"name": "HSE06, without phonons or spin–orbit coupling, but for the values that name the coupling", "program": "dft", "known_error": "In our tests on 44 magnetic insulators of 3d metals, HSE06 missed the measured gap, mostly an edge of absorption, by 0.7 eV on average, and was usually too wide."}, "notes": ["Whether the gap is direct is judged in the zone of the magnetic cell, which is twice as large as the crystal's primitive cell and folds its bands.", "Excitations within a partly filled d shell can absorb light far below this gap.", "That is with the moments along c, and is only an estimate, since a magnet's band edges may be other states in the two methods.", "The remaining notes are on the crystal's structure and ground state.", "r²SCAN+U can choose the wrong magnetic order, or give one to a crystal that really has none."], "caution": "The crystal's structure or ground state is in some doubt; see the notes after the results.", "values": {"band_gap_eV": 3.61, "gap_type": "indirect", "least_direct_gap_eV": 3.7, "band_gap_with_spin_orbit_eV": 3.31, "sizes_of_the_largest_moments_within_atomic_spheres_μB": {"Fe": 3.92, "O": 0.11}}, "measured": ["Measured on Bi5FeTi3O15 (Aurivillius, Cmc21): band gap 2.1 eV (nanostructured, hydrothermal).", "Measured on Bi5Ti3FeO15 (Aurivillius, Cmc21): optical gap 3.3 eV (298 K, direct allowed transition, approximate, polycrystalline film, optical)."], "structure": {"cell": {"a": 5.62, "b": 5.491, "c": 20.637, "beta": 97.26}, "sites": [["Bi", "2a", 0, 0, 0], ["Bi", "2a", 0.0663, 0, 0.2295], ["Bi", "2a", 0.1681, 0, 0.4421], ["Bi", "2a", 0.2819, 0, 0.6407], ["Bi", "2a", 0.4236, 0, 0.8773], ["Fe", "2a", 0.6451, 0, 0.5303], ["Ti", "2a", 0.4604, 0, 0.1323], ["Ti", "2a", 0.5546, 0, 0.3319], ["Ti", "2a", 0.7585, 0, 0.7373], ["O", "2a", 0.3906, 0, 0.0446], ["O", "2a", 0.4552, 0, 0.237], ["O", "2a", 0.5458, 0, 0.426], ["O", "2a", 0.6546, 0, 0.6253], ["O", "2a", 0.7815, 0, 0.8222], ["O", "4b", 0.1579, 0.2483, 0.9357], ["O", "4b", 0.1795, 0.2408, 0.1475], ["O", "4b", 0.2561, 0.2399, 0.3297], ["O", "4b", 0.359, 0.2357, 0.5198], ["O", "4b", 0.4683, 0.2401, 0.7181]], "relaxed_in": "r²SCAN+U (U = 2.5 eV on Fe and 1.4 eV on Ti)", "starting_structure": "a calculated one from the Alexandria database"}, "ground_state": {"method": "r²SCAN+U", "program": "dft", "energy_above_hull_meV_per_atom": 24, "band_gap_eV": 2.63, "band_gap_with_spin_orbit_eV": 2.33, "magnetic_order": "antiferromagnetic"}, "notes_on_the_results": {"notes": ["The gap with spin–orbit coupling is HSE06's, less the 0.30 eV that the coupling takes from the gap in r²SCAN+U on this structure.", "The remaining notes are on the crystal's structure and ground state.", "Another structure of this formula, one from the Materials Project in space group P2_1, lies 14 meV per atom below the crystal.", "The ground state's band edges weren't searched for again with spin–orbit coupling, so its gap with that may be too wide."]}, "run_times": {"this_property": ["HSE06 single point with band energies (48 atoms, 12 k-points, bands at 6 k-points, spin-polarised): 1.8 min on 32 vCPUs (AMD EPYC)."]}}